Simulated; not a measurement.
{"series": "A molecule breaks one of a surface atom's bonds (the etchant: HF; the surface: α-cristobalite SiO₂(101) with 4.9 single silanols per nm²; the site: 1; the bond: to *O (a back bond); the atom's end groups: F(CH₃)₂; the atom's bonds to the solid: 1; the added atom: Si through O)", "what_changes": "the proton's relay", "about": "These values are gathered from the members' own records, and the series may have further members that aren't given here. A pair of members is compared in the methods that have both. The methods disagree on it if two put it in opposite orders, each by more than any stated margin, and it's otherwise too close to tell if one is within that margin. Signs are counted likewise. A percentage is null where the mean size is within the margin. Agreement between methods doesn't show that they're right.", "quantities": [{"quantity": "the barrier from the lowest earlier minimum on the surface to the saddle, in eV", "methods_and_checks": ["Plane-wave PAW DFT on slabs in VASP 6.6.1, with no zero-point terms. A learned potential proposed the structures, r²SCAN+rVV10 converged them, and any other method is a single point on those. Where 17 saddles from the same search were set against experiments, mostly for small molecules on silicon and metals, r²SCAN+rVV10's energy from the gas was off by 0.38 eV on average (70% of their mean size), and too low in 16. Against seven measured activation energies of eliminations from silanes, halodisilanes and germanes in the gas, r²SCAN+rVV10 with zero-point terms was off by 0.18 eV on average (8%), and missed our mark on the changes between like reactions (0.28 eV off, or about 100% of their mean size). On those molecules ωB97M-V (7%) and CCSD(T) (5%) met our marks. The highest step of one atom's removal didn't predict the measured activation energies of eight whole etches of Si and SiO₂, and missed our mark. Three of those, all by halogens or their atoms, had a stage for which no path to a stable product was found, and the other five were off by 0.8 eV on average (about 80%). These checks, and any counts of repeated searches, are from calculations in our DFT code, another code. The quickest 26 of 28 steps that were searched afresh in both codes had the same sort of outcome, though in one a search found only a part of the path. Their r²SCAN+rVV10 barriers and other energies differed by a mean 0.018 eV (under 2%), and by at most 0.05 eV but for two reaction energies (0.13 and 0.28 eV), whose searches probably found different products. The other 2 weren't compared. RPBE has no dispersion term, so can put a state that dispersion binds, as it does a large adsorbed molecule, far too high. The methods' agreement is therefore also counted without it. A value “on a cluster” is a hybrid's on the slab, corrected to the named method on a cluster that is cut from it, and so isn't independent of that hybrid's."], "members": [{"member": "H₂O", "r²SCAN+rVV10": 0.82, "CCSD(T) on a cluster": 1.01, "HSE06-D3(BJ)": 0.98, "rev-vdW-DF2": 0.86, "RPBE": 1.21, "ωB97M-V on a cluster": 0.89}, {"member": "NH₃", "note": "Its own record lists a doubt. In its adsorbed complex a proton is shared or has passed to a base.", "r²SCAN+rVV10": 0.97, "CCSD(T) on a cluster": 1.01, "HSE06-D3(BJ)": 1.03, "rev-vdW-DF2": 1.02, "RPBE": 0.99, "ωB97M-V on a cluster": 1.01}, {"member": "none", "note": "Its own record lists a doubt.", "r²SCAN+rVV10": 1.32, "HSE06-D3(BJ)": 1.43, "rev-vdW-DF2": 1.27, "RPBE": 1.39}], "agreement": {"margin": 0.03, "all methods but CCSD(T) on a cluster and RPBE and ωB97M-V on a cluster": {"on_each_member's_sign": {"agree": 3, "disagree": 0}, "on_each_pair's_order": {"agree": 3, "disagree": 0}}, "all methods": {"on_each_member's_sign": {"agree": 3, "disagree": 0}, "on_each_pair's_order": {"agree": 2, "disagree": 1}}, "HSE06-D3(BJ) against r²SCAN+rVV10": {"on_each_member's_sign": {"agree": 3, "disagree": 0}, "on_each_pair's_order": {"agree": 3, "disagree": 0}, "mean_difference": 0.11, "mean_absolute_difference_as_percent_of_the_mean_size": 10.6, "mean_absolute_difference_in_changes_between_members_as_percent_of_their_mean_size": 20.0}, "rev-vdW-DF2 against r²SCAN+rVV10": {"on_each_member's_sign": {"agree": 3, "disagree": 0}, "on_each_pair's_order": {"agree": 3, "disagree": 0}, "mean_difference": 0.0133, "mean_absolute_difference_as_percent_of_the_mean_size": 4.5, "mean_absolute_difference_in_changes_between_members_as_percent_of_their_mean_size": 20.0}, "RPBE against r²SCAN+rVV10": {"on_each_member's_sign": {"agree": 3, "disagree": 0}, "on_each_pair's_order": {"agree": 2, "disagree": 1}, "mean_difference": 0.16, "mean_absolute_difference_as_percent_of_the_mean_size": 15.4, "mean_absolute_difference_in_changes_between_members_as_percent_of_their_mean_size": 74.0}, "CCSD(T) on a cluster against r²SCAN+rVV10": {"on_each_member's_sign": {"agree": 2, "disagree": 0}, "on_each_pair's_order": {"agree": 0, "disagree": 0, "too_close_to_tell": 1}, "mean_difference": 0.115, "mean_absolute_difference_as_percent_of_the_mean_size": 12.8, "mean_absolute_difference_in_changes_between_members_as_percent_of_their_mean_size": 100.0}, "ωB97M-V on a cluster against r²SCAN+rVV10": {"on_each_member's_sign": {"agree": 2, "disagree": 0}, "on_each_pair's_order": {"agree": 1, "disagree": 0}, "mean_difference": 0.055, "mean_absolute_difference_as_percent_of_the_mean_size": 6.1, "mean_absolute_difference_in_changes_between_members_as_percent_of_their_mean_size": 20.0}}}, {"quantity": "the largest rise on the whole way from the reactants to the products, any desorption included, in eV", "methods_and_checks": ["Plane-wave PAW DFT on slabs in VASP 6.6.1, with no zero-point terms. A learned potential proposed the structures, r²SCAN+rVV10 converged them, and any other method is a single point on those. Where 17 saddles from the same search were set against experiments, mostly for small molecules on silicon and metals, r²SCAN+rVV10's energy from the gas was off by 0.38 eV on average (70% of their mean size), and too low in 16. Against seven measured activation energies of eliminations from silanes, halodisilanes and germanes in the gas, r²SCAN+rVV10 with zero-point terms was off by 0.18 eV on average (8%), and missed our mark on the changes between like reactions (0.28 eV off, or about 100% of their mean size). On those molecules ωB97M-V (7%) and CCSD(T) (5%) met our marks. The highest step of one atom's removal didn't predict the measured activation energies of eight whole etches of Si and SiO₂, and missed our mark. Three of those, all by halogens or their atoms, had a stage for which no path to a stable product was found, and the other five were off by 0.8 eV on average (about 80%). These checks, and any counts of repeated searches, are from calculations in our DFT code, another code. The quickest 26 of 28 steps that were searched afresh in both codes had the same sort of outcome, though in one a search found only a part of the path. Their r²SCAN+rVV10 barriers and other energies differed by a mean 0.018 eV (under 2%), and by at most 0.05 eV but for two reaction energies (0.13 and 0.28 eV), whose searches probably found different products. The other 2 weren't compared. RPBE has no dispersion term, so can put a state that dispersion binds, as it does a large adsorbed molecule, far too high. The methods' agreement is therefore also counted without it. A value “on a cluster” is a hybrid's on the slab, corrected to the named method on a cluster that is cut from it, and so isn't independent of that hybrid's."], "members": [{"member": "H₂O", "note": "It includes the relay's own desorption.", "r²SCAN+rVV10": 1.35, "CCSD(T) on a cluster": 1.27, "HSE06-D3(BJ)": 1.4, "rev-vdW-DF2": 1.26, "RPBE": 1.21, "ωB97M-V on a cluster": 1.3}, {"member": "NH₃", "note": "Its own record lists a doubt. In its adsorbed complex a proton is shared or has passed to a base. It includes the relay's own desorption.", "r²SCAN+rVV10": 1.8, "CCSD(T) on a cluster": 1.67, "HSE06-D3(BJ)": 1.81, "rev-vdW-DF2": 1.74, "RPBE": 0.99, "ωB97M-V on a cluster": 1.76}, {"member": "none", "note": "Its own record lists a doubt.", "r²SCAN+rVV10": 1.32, "HSE06-D3(BJ)": 1.43, "rev-vdW-DF2": 1.27, "RPBE": 1.39}], "agreement": {"margin": 0.03, "all methods but CCSD(T) on a cluster and RPBE and ωB97M-V on a cluster": {"on_each_member's_sign": {"agree": 3, "disagree": 0}, "on_each_pair's_order": {"agree": 2, "disagree": 0, "too_close_to_tell": 1}}, "all methods": {"on_each_member's_sign": {"agree": 3, "disagree": 0}, "on_each_pair's_order": {"agree": 0, "disagree": 2, "too_close_to_tell": 1}}, "HSE06-D3(BJ) against r²SCAN+rVV10": {"on_each_member's_sign": {"agree": 3, "disagree": 0}, "on_each_pair's_order": {"agree": 2, "disagree": 0, "too_close_to_tell": 1}, "mean_difference": 0.0567, "mean_absolute_difference_as_percent_of_the_mean_size": 3.8, "mean_absolute_difference_in_changes_between_members_as_percent_of_their_mean_size": 20.8}, "rev-vdW-DF2 against r²SCAN+rVV10": {"on_each_member's_sign": {"agree": 3, "disagree": 0}, "on_each_pair's_order": {"agree": 2, "disagree": 0, "too_close_to_tell": 1}, "mean_difference": -0.0667, "mean_absolute_difference_as_percent_of_the_mean_size": 4.5, "mean_absolute_difference_in_changes_between_members_as_percent_of_their_mean_size": 8.3}, "RPBE against r²SCAN+rVV10": {"on_each_member's_sign": {"agree": 3, "disagree": 0}, "on_each_pair's_order": {"agree": 0, "disagree": 2, "too_close_to_tell": 1}, "mean_difference": -0.293, "mean_absolute_difference_as_percent_of_the_mean_size": 22.8, "mean_absolute_difference_in_changes_between_members_as_percent_of_their_mean_size": 183.3}, "CCSD(T) on a cluster against r²SCAN+rVV10": {"on_each_member's_sign": {"agree": 2, "disagree": 0}, "on_each_pair's_order": {"agree": 1, "disagree": 0}, "mean_difference": -0.105, "mean_absolute_difference_as_percent_of_the_mean_size": 6.7, "mean_absolute_difference_in_changes_between_members_as_percent_of_their_mean_size": 11.1}, "ωB97M-V on a cluster against r²SCAN+rVV10": {"on_each_member's_sign": {"agree": 2, "disagree": 0}, "on_each_pair's_order": {"agree": 1, "disagree": 0}, "mean_difference": -0.045, "mean_absolute_difference_as_percent_of_the_mean_size": 2.9, "mean_absolute_difference_in_changes_between_members_as_percent_of_their_mean_size": 2.2}}}, {"quantity": "the saddle's energy from the gas, in eV", "methods_and_checks": ["Plane-wave PAW DFT on slabs in VASP 6.6.1, with no zero-point terms. A learned potential proposed the structures, r²SCAN+rVV10 converged them, and any other method is a single point on those. Where 17 saddles from the same search were set against experiments, mostly for small molecules on silicon and metals, r²SCAN+rVV10's energy from the gas was off by 0.38 eV on average (70% of their mean size), and too low in 16. Against seven measured activation energies of eliminations from silanes, halodisilanes and germanes in the gas, r²SCAN+rVV10 with zero-point terms was off by 0.18 eV on average (8%), and missed our mark on the changes between like reactions (0.28 eV off, or about 100% of their mean size). On those molecules ωB97M-V (7%) and CCSD(T) (5%) met our marks. The highest step of one atom's removal didn't predict the measured activation energies of eight whole etches of Si and SiO₂, and missed our mark. Three of those, all by halogens or their atoms, had a stage for which no path to a stable product was found, and the other five were off by 0.8 eV on average (about 80%). These checks, and any counts of repeated searches, are from calculations in our DFT code, another code. The quickest 26 of 28 steps that were searched afresh in both codes had the same sort of outcome, though in one a search found only a part of the path. Their r²SCAN+rVV10 barriers and other energies differed by a mean 0.018 eV (under 2%), and by at most 0.05 eV but for two reaction energies (0.13 and 0.28 eV), whose searches probably found different products. The other 2 weren't compared. RPBE has no dispersion term, so can put a state that dispersion binds, as it does a large adsorbed molecule, far too high. The methods' agreement is therefore also counted without it. A value “on a cluster” is a hybrid's on the slab, corrected to the named method on a cluster that is cut from it, and so isn't independent of that hybrid's."], "members": [{"member": "H₂O", "r²SCAN+rVV10": -0.59, "CCSD(T) on a cluster": -0.19, "HSE06-D3(BJ)": -0.34, "rev-vdW-DF2": -0.45, "RPBE": 0.47, "ωB97M-V on a cluster": -0.36}, {"member": "NH₃", "note": "Its own record lists a doubt. In its adsorbed complex a proton is shared or has passed to a base.", "r²SCAN+rVV10": -0.89, "CCSD(T) on a cluster": -0.6, "HSE06-D3(BJ)": -0.71, "rev-vdW-DF2": -0.77, "RPBE": 0.02, "ωB97M-V on a cluster": -0.71}, {"member": "none", "note": "Its own record lists a doubt.", "r²SCAN+rVV10": 0.52, "CCSD(T) on a cluster": 0.8, "HSE06-D3(BJ)": 0.67, "rev-vdW-DF2": 0.54, "RPBE": 0.93, "ωB97M-V on a cluster": 0.66}], "agreement": {"margin": 0.03, "all methods but CCSD(T) on a cluster and RPBE and ωB97M-V on a cluster": {"on_each_member's_sign": {"agree": 3, "disagree": 0}, "on_each_pair's_order": {"agree": 3, "disagree": 0}}, "all methods": {"on_each_member's_sign": {"agree": 1, "disagree": 1, "too_close_to_tell": 1}, "on_each_pair's_order": {"agree": 3, "disagree": 0}}, "HSE06-D3(BJ) against r²SCAN+rVV10": {"on_each_member's_sign": {"agree": 3, "disagree": 0}, "on_each_pair's_order": {"agree": 3, "disagree": 0}, "mean_difference": 0.193, "mean_absolute_difference_as_percent_of_the_mean_size": 29.0, "mean_absolute_difference_in_changes_between_members_as_percent_of_their_mean_size": 7.1}, "rev-vdW-DF2 against r²SCAN+rVV10": {"on_each_member's_sign": {"agree": 3, "disagree": 0}, "on_each_pair's_order": {"agree": 3, "disagree": 0}, "mean_difference": 0.0933, "mean_absolute_difference_as_percent_of_the_mean_size": 14.0, "mean_absolute_difference_in_changes_between_members_as_percent_of_their_mean_size": 8.5}, "CCSD(T) on a cluster against r²SCAN+rVV10": {"on_each_member's_sign": {"agree": 3, "disagree": 0}, "on_each_pair's_order": {"agree": 3, "disagree": 0}, "mean_difference": 0.323, "mean_absolute_difference_as_percent_of_the_mean_size": 48.5, "mean_absolute_difference_in_changes_between_members_as_percent_of_their_mean_size": 8.5}, "RPBE against r²SCAN+rVV10": {"on_each_member's_sign": {"agree": 1, "disagree": 1, "too_close_to_tell": 1}, "on_each_pair's_order": {"agree": 3, "disagree": 0}, "mean_difference": 0.793, "mean_absolute_difference_as_percent_of_the_mean_size": 119.0, "mean_absolute_difference_in_changes_between_members_as_percent_of_their_mean_size": 46.1}, "ωB97M-V on a cluster against r²SCAN+rVV10": {"on_each_member's_sign": {"agree": 3, "disagree": 0}, "on_each_pair's_order": {"agree": 3, "disagree": 0}, "mean_difference": 0.183, "mean_absolute_difference_as_percent_of_the_mean_size": 27.5, "mean_absolute_difference_in_changes_between_members_as_percent_of_their_mean_size": 6.4}}}, {"quantity": "the adsorption energy, in eV", "methods_and_checks": ["Plane-wave PAW DFT on slabs in VASP 6.6.1, with no zero-point terms. A learned potential proposed the structures, r²SCAN+rVV10 converged them, and any other method is a single point on those. Where 17 saddles from the same search were set against experiments, mostly for small molecules on silicon and metals, r²SCAN+rVV10's energy from the gas was off by 0.38 eV on average (70% of their mean size), and too low in 16. Against seven measured activation energies of eliminations from silanes, halodisilanes and germanes in the gas, r²SCAN+rVV10 with zero-point terms was off by 0.18 eV on average (8%), and missed our mark on the changes between like reactions (0.28 eV off, or about 100% of their mean size). On those molecules ωB97M-V (7%) and CCSD(T) (5%) met our marks. The highest step of one atom's removal didn't predict the measured activation energies of eight whole etches of Si and SiO₂, and missed our mark. Three of those, all by halogens or their atoms, had a stage for which no path to a stable product was found, and the other five were off by 0.8 eV on average (about 80%). These checks, and any counts of repeated searches, are from calculations in our DFT code, another code. The quickest 26 of 28 steps that were searched afresh in both codes had the same sort of outcome, though in one a search found only a part of the path. Their r²SCAN+rVV10 barriers and other energies differed by a mean 0.018 eV (under 2%), and by at most 0.05 eV but for two reaction energies (0.13 and 0.28 eV), whose searches probably found different products. The other 2 weren't compared. RPBE has no dispersion term, so can put a state that dispersion binds, as it does a large adsorbed molecule, far too high. The methods' agreement is therefore also counted without it. A value “on a cluster” is a hybrid's on the slab, corrected to the named method on a cluster that is cut from it, and so isn't independent of that hybrid's."], "members": [{"member": "H₂O", "r²SCAN+rVV10": -1.41, "CCSD(T) on a cluster": -1.21, "HSE06-D3(BJ)": -1.32, "rev-vdW-DF2": -1.31, "RPBE": -0.74, "ωB97M-V on a cluster": -1.26}, {"member": "NH₃", "note": "Its own record lists a doubt. In its adsorbed complex a proton is shared or has passed to a base.", "r²SCAN+rVV10": -1.86, "CCSD(T) on a cluster": -1.61, "HSE06-D3(BJ)": -1.74, "rev-vdW-DF2": -1.79, "RPBE": -0.97, "ωB97M-V on a cluster": -1.72}, {"member": "none", "note": "Its own record lists a doubt.", "r²SCAN+rVV10": -0.8, "HSE06-D3(BJ)": -0.76, "rev-vdW-DF2": -0.73, "RPBE": -0.46}], "agreement": {"margin": 0.03, "all methods but CCSD(T) on a cluster and RPBE and ωB97M-V on a cluster": {"on_each_member's_sign": {"agree": 3, "disagree": 0}, "on_each_pair's_order": {"agree": 3, "disagree": 0}}, "all methods": {"on_each_member's_sign": {"agree": 3, "disagree": 0}, "on_each_pair's_order": {"agree": 3, "disagree": 0}}, "HSE06-D3(BJ) against r²SCAN+rVV10": {"on_each_member's_sign": {"agree": 3, "disagree": 0}, "on_each_pair's_order": {"agree": 3, "disagree": 0}, "mean_difference": 0.0833, "mean_absolute_difference_as_percent_of_the_mean_size": 6.1, "mean_absolute_difference_in_changes_between_members_as_percent_of_their_mean_size": 7.5}, "rev-vdW-DF2 against r²SCAN+rVV10": {"on_each_member's_sign": {"agree": 3, "disagree": 0}, "on_each_pair's_order": {"agree": 3, "disagree": 0}, "mean_difference": 0.08, "mean_absolute_difference_as_percent_of_the_mean_size": 5.9, "mean_absolute_difference_in_changes_between_members_as_percent_of_their_mean_size": 2.8}, "RPBE against r²SCAN+rVV10": {"on_each_member's_sign": {"agree": 3, "disagree": 0}, "on_each_pair's_order": {"agree": 3, "disagree": 0}, "mean_difference": 0.633, "mean_absolute_difference_as_percent_of_the_mean_size": 46.7, "mean_absolute_difference_in_changes_between_members_as_percent_of_their_mean_size": 51.9}, "CCSD(T) on a cluster against r²SCAN+rVV10": {"on_each_member's_sign": {"agree": 2, "disagree": 0}, "on_each_pair's_order": {"agree": 1, "disagree": 0}, "mean_difference": 0.225, "mean_absolute_difference_as_percent_of_the_mean_size": 13.8, "mean_absolute_difference_in_changes_between_members_as_percent_of_their_mean_size": 11.1}, "ωB97M-V on a cluster against r²SCAN+rVV10": {"on_each_member's_sign": {"agree": 2, "disagree": 0}, "on_each_pair's_order": {"agree": 1, "disagree": 0}, "mean_difference": 0.145, "mean_absolute_difference_as_percent_of_the_mean_size": 8.9, "mean_absolute_difference_in_changes_between_members_as_percent_of_their_mean_size": 2.2}}}, {"quantity": "the reaction energy, in eV", "methods_and_checks": ["Plane-wave PAW DFT on slabs in VASP 6.6.1, with no zero-point terms. A learned potential proposed the structures, r²SCAN+rVV10 converged them, and any other method is a single point on those. Where 17 saddles from the same search were set against experiments, mostly for small molecules on silicon and metals, r²SCAN+rVV10's energy from the gas was off by 0.38 eV on average (70% of their mean size), and too low in 16. Against seven measured activation energies of eliminations from silanes, halodisilanes and germanes in the gas, r²SCAN+rVV10 with zero-point terms was off by 0.18 eV on average (8%), and missed our mark on the changes between like reactions (0.28 eV off, or about 100% of their mean size). On those molecules ωB97M-V (7%) and CCSD(T) (5%) met our marks. The highest step of one atom's removal didn't predict the measured activation energies of eight whole etches of Si and SiO₂, and missed our mark. Three of those, all by halogens or their atoms, had a stage for which no path to a stable product was found, and the other five were off by 0.8 eV on average (about 80%). These checks, and any counts of repeated searches, are from calculations in our DFT code, another code. The quickest 26 of 28 steps that were searched afresh in both codes had the same sort of outcome, though in one a search found only a part of the path. Their r²SCAN+rVV10 barriers and other energies differed by a mean 0.018 eV (under 2%), and by at most 0.05 eV but for two reaction energies (0.13 and 0.28 eV), whose searches probably found different products. The other 2 weren't compared. RPBE has no dispersion term, so can put a state that dispersion binds, as it does a large adsorbed molecule, far too high. The methods' agreement is therefore also counted without it. A value “on a cluster” is a hybrid's on the slab, corrected to the named method on a cluster that is cut from it, and so isn't independent of that hybrid's. A relay comes back unchanged, so it can't change this energy. Any differences here only show which forms of the surface and the product each case's search found."], "members": [{"member": "H₂O", "r²SCAN+rVV10": -0.06, "CCSD(T) on a cluster": 0.07, "HSE06-D3(BJ)": 0.07, "rev-vdW-DF2": -0.05, "RPBE": -0.36, "ωB97M-V on a cluster": 0.04}, {"member": "NH₃", "note": "Its own record lists a doubt. In its adsorbed complex a proton is shared or has passed to a base.", "r²SCAN+rVV10": -0.06, "CCSD(T) on a cluster": 0.06, "HSE06-D3(BJ)": 0.07, "rev-vdW-DF2": -0.05, "RPBE": -0.36, "ωB97M-V on a cluster": 0.04}, {"member": "none", "note": "Its own record lists a doubt.", "r²SCAN+rVV10": -0.07, "CCSD(T) on a cluster": 0.06, "HSE06-D3(BJ)": 0.06, "rev-vdW-DF2": -0.05, "RPBE": -0.36, "ωB97M-V on a cluster": 0.03}], "agreement": {"margin": 0.03, "all methods but CCSD(T) on a cluster and RPBE and ωB97M-V on a cluster": {"on_each_member's_sign": {"agree": 0, "disagree": 3}, "on_each_pair's_order": {"agree": 0, "disagree": 0, "too_close_to_tell": 3}}, "all methods": {"on_each_member's_sign": {"agree": 0, "disagree": 3}, "on_each_pair's_order": {"agree": 0, "disagree": 0, "too_close_to_tell": 3}}, "HSE06-D3(BJ) against r²SCAN+rVV10": {"on_each_member's_sign": {"agree": 0, "disagree": 3}, "on_each_pair's_order": {"agree": 0, "disagree": 0, "too_close_to_tell": 3}, "mean_difference": 0.13, "mean_absolute_difference_as_percent_of_the_mean_size": 205.3, "mean_absolute_difference_in_changes_between_members_as_percent_of_their_mean_size": null}, "rev-vdW-DF2 against r²SCAN+rVV10": {"on_each_member's_sign": {"agree": 3, "disagree": 0}, "on_each_pair's_order": {"agree": 0, "disagree": 0, "too_close_to_tell": 3}, "mean_difference": 0.0133, "mean_absolute_difference_as_percent_of_the_mean_size": 21.1, "mean_absolute_difference_in_changes_between_members_as_percent_of_their_mean_size": null}, "CCSD(T) on a cluster against r²SCAN+rVV10": {"on_each_member's_sign": {"agree": 0, "disagree": 3}, "on_each_pair's_order": {"agree": 0, "disagree": 0, "too_close_to_tell": 3}, "mean_difference": 0.127, "mean_absolute_difference_as_percent_of_the_mean_size": 200.0, "mean_absolute_difference_in_changes_between_members_as_percent_of_their_mean_size": null}, "RPBE against r²SCAN+rVV10": {"on_each_member's_sign": {"agree": 3, "disagree": 0}, "on_each_pair's_order": {"agree": 0, "disagree": 0, "too_close_to_tell": 3}, "mean_difference": -0.297, "mean_absolute_difference_as_percent_of_the_mean_size": 468.4, "mean_absolute_difference_in_changes_between_members_as_percent_of_their_mean_size": null}, "ωB97M-V on a cluster against r²SCAN+rVV10": {"on_each_member's_sign": {"agree": 0, "disagree": 2, "too_close_to_tell": 1}, "on_each_pair's_order": {"agree": 0, "disagree": 0, "too_close_to_tell": 3}, "mean_difference": 0.1, "mean_absolute_difference_as_percent_of_the_mean_size": 157.9, "mean_absolute_difference_in_changes_between_members_as_percent_of_their_mean_size": null}}}]}